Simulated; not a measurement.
{"formula": "Cu2BS3", "space_group": "Cmc2_1", "property": "optical response and colour of a metal", "method": {"name": "r²SCAN", "program": "dft", "known_error": "In our tests on 21 metals, its reflectance near 633 nm missed the measured one by 4 percentage points in the median, but by 19 to 28 in copper, TiN and AuAl₂, and in an earlier test by 38 in VN."}, "notes": ["The spectrum is that of independent particles, without local fields or spin–orbit coupling. The free electrons' damping isn't calculated, but taken as 0.1 eV. The transitions between bands are smeared by 0.1 eV, and their lifetimes, which would smooth peaks and dips, are left out.", "A reflectance is a flat surface's at normal incidence, and the colour is that of its mirror reflection in daylight. They and ε are means over polarisations. The film is free-standing and has that mean ε, and the sunlight is AM1.5G. The sphere is far smaller than the wavelength, and a value for a range is a mean over photon energy. The dip is the lowest clear local minimum from 390 to 750 nm, and its place is only rough.", "r²SCAN puts the filled d bands of Cu too high, so any transitions from them begin too low, in a true metal by some tenths of an eV.", "The lowest plasmon is taken as the first energy at which ε₁ rises through zero with an ε₂ under 2, or under 5 if that zero is sharp."], "caution": "The crystal's structure or ground state is in some doubt; see the notes after the results.", "structure": {"cell": {"a": 10.412, "b": 6.106, "c": 5.745}, "sites": [["Cu", "8b", 0.1591, 0.1588, 0], ["B", "4a", 0, 0.3486, 0.4774], ["S", "4a", 0, 0.3637, 0.8327], ["S", "8b", 0.1506, 0.1936, 0.3853]], "relaxed_in": "r²SCAN", "starting_structure": "a calculated one from the Alexandria database"}, "values": {"unscreened_plasma_energy_of_free_electrons_eV": 2.57, "least_unscreened_plasma_energy_over_polarisations_eV": 2.2, "polarisation_of_plasmon_and_onset": "along c", "lowest_plasmon_eV": null, "interband_onset_eV": null, "reflectance_percent": {"450 nm": 15, "550 nm": 13, "633 nm": 7, "650 nm": 6}, "permittivity_at_633_nm": {"ε1": 2.6, "ε2": 0.71}, "dip_in_reflectance": {"wavelength_nm": 660, "reflectance_percent": 5}, "interband_ε2": {"0.5 eV": 29, "0.75 eV": 14, "1 eV": 9.8, "1.25 eV": 4.1, "1.5 eV": 2.3, "2 eV": 0.61, "3 eV": 0.06, "5 eV": 7.1}, "colour_CIELAB": {"L*": 41, "a*": -7, "b*": -7, "C*": 10}, "sunlight_absorbed_by_an_opaque_piece_percent": 67, "daylight_through_a_10_nm_film_percent": 86, "width_of_hyperbolic_range_eV": 0.0, "absorption_of_a_small_sphere_in_water_um2_per_um3": {"400 to 700 nm": 3.7, "700 to 1350 nm": 23}, "mean_interband_ε2_from_800_to_2500_nm": 10}, "ground_state": {"method": "r²SCAN", "program": "dft", "energy_above_hull_meV_per_atom": 18, "magnetic_order": "none"}, "notes_on_the_results": {"notes": ["The free electrons' plasma energy is 2.57 eV (2.2 along a, 2.7 along b and 2.8 along c). The plasmon is given for light polarised along c, where the crystal conducts best. That polarisation's ε₁ first rises through zero at 1.53 eV, but with an ε₂ of 2.0 that is too damped to count as a plasmon. With such a loss a zero counts only if its width is under a fifth of its energy, and this one's width is 0.62 eV. That polarisation has no plasmon up to 20 eV. By axis, the lowest plasmons are: 1.75 eV along a, none under 8 eV (a zero at 1.63 eV is too damped) along b and none under 8 eV (a zero at 1.53 eV is too damped) along c.", "Up to 8 eV, the mean ε₂ of the transitions between bands has local peaks of 1.4 at 2.4 eV and 8.0 at 5.6 eV. For light polarised along c, the ε₂ of the transitions between bands is already over 1 at 0.3 eV, the lowest energy that is looked at, so no onset is given. But it falls under 1 higher up. Counting only energies below 5 eV, it stays there longest from 2.56 eV, and that stretch ends at 3.33 eV.", "At 633 nm, depending on the polarisation, it reflects 4% along a, 6% along b and 10% along c, a contrast of 6 points.", "Between 0.5 and 5 eV, a small sphere of it in water absorbs with its most prominent peak at 1.50 eV, where its cross-section for each volume is 37 μm² per μm³ and ε is −3.0 + 2.6i for the polarisation that absorbs most. The sphere's plasmon needs ε₁ near −3.5 and a small ε₂.", "From 1.53 eV to 1.75 eV, ε₁ is negative for one polarisation and positive for another. But to count as hyperbolic it has to be larger in size than ε₂ in both, and no such range is 0.05 eV wide. Within that stretch it comes nearest at 1.65 eV, where ε is −1.1 + 1.6i along a, 0.10 + 2.3i along b and 0.96 + 1.2i along c.", "The remaining notes are on the crystal's structure and ground state.", "Another structure of this formula, one built by analogy with a form of Cu₂GaS₃, in space group Cc, lies 16 meV per atom below the crystal."]}, "run_times": {"this_property": ["r²SCAN single point with independent-particle optics (12 atoms, 360 k-points, 180-point k-mesh for the optics, 116 bands, k·p interpolation between the k-points): 88 s on 4 vCPUs (AMD EPYC)."]}}